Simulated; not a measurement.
{"formula": "BaLaAuO3", "space_group": "Cmcm", "property": "refractive index and optical absorption", "method": {"name": "r²SCAN by independent particles, moved to HSE06's gap, without excitons, local fields, phonons or spin–orbit coupling", "program": "dft", "known_error": "In our tests on 54 crystals with direct gaps over 1.2 eV, it missed the refractive index measured below the gap by 3% on average, while Abbe numbers were about a quarter too high, and absorption near the edge was often only half the measured."}, "notes": ["If p, d or f levels of Au form a band edge, spin–orbit coupling mixes them, which can brighten a weak or forbidden transition, though not one that parity forbids, and can shrink the spread between polarisations. r²SCAN misplaces the f levels of La, so the transitions from or to them are unreliable.", "The onsets share the error of HSE06's gap. In our tests on 150 semiconductors to which it gave 1 to 4 eV, HSE06 missed the measured gap by 0.3 eV on average, and was up to about 1 eV too narrow in ionic ones.", "Coordinates of k are in the reciprocal axes of the conventional cell.", "The remaining notes are on the crystal's structure and ground state.", "In our tests on compounds of Rh, Ir, Pd, Pt or Au with oxygen or a halogen, the gap in r²SCAN was typically 30 to 50% narrower than HSE06's, which may itself be too wide.", "With spin–orbit coupling a gap in r²SCAN is usually too narrow, so it needn't be nearer the real one than the gap without."], "caution": "Some of these results are doubtful; see the notes after them.", "values": {"refractive_index_at_long_wavelengths": 2.08, "electronic_permittivity": 4.31, "refractive_index_at_589_nm": 2.14, "refractive_index_at_589_nm_by_polarisation": {"along a": 2.17, "along b": 2.08, "along c": 2.17}, "birefringence_at_long_wavelengths": 0.084, "birefringence_at_589_nm": 0.092, "abbe_number": 22, "onset_of_direct_absorption_at_1_per_μm_eV": 3.79, "onset_above_band_gap_eV": 0.27, "onset_of_direct_absorption_at_10_per_μm_eV": 4.29, "direct_absorption_at_589_nm_per_μm": 0, "efficiency_of_an_ideal_solar_cell_0.5_μm_thick_by_direct_absorption_percent": 0.3}, "structure": {"cell": {"a": 3.993, "b": 13.954, "c": 8.786}, "sites": [["Ba", "4c", 0, 0.3153, 0.25], ["La", "4a", 0, 0, 0], ["Au", "4c", 0, 0.6142, 0.25], ["O", "4c", 0, 0.929, 0.25], ["O", "8f", 0, 0.3895, 0.5227]], "relaxed_in": "r²SCAN", "starting_structure": "a calculated one from the Open Quantum Materials Database"}, "ground_state": {"method": "r²SCAN", "program": "dft", "energy_above_hull_meV_per_atom": 70, "magnetic_order": "none"}, "notes_on_the_results": {"notes": ["Every transition is moved up by 0.85 eV, which makes the least direct gap 3.64 eV, as in HSE06. The band gap in HSE06 is 3.52 eV, and without phonons nothing is absorbed between the two.", "The transition across r²SCAN's least direct gap, at the zone-boundary point k = (0.5, 0.5, 0), is forbidden or nearly so: its Kane energy 2|p|²/m is under 0.01 eV. The first transition at that point whose mean Kane energy is 1 eV or more lies 0.50 eV higher.", "Some polarisation reaches 1 per μm at 3.74 eV, and at 4.03 eV all of them do, a spread of 0.28 eV. By axis, it is first reached at 4.03 eV along a, 4.02 eV along b and 3.74 eV along c.", "Up to 11 eV, the mean ε₂, smoothed by 0.1 eV, has peaks of 5.4 at 5.8 eV and 5.8 at 7.8 eV.", "Spin–orbit coupling, which is left out, narrows the least direct gap by 0.14 eV, and may move the onsets by as much."]}, "run_times": {"this_property": ["HSE06 single point with band energies (12 atoms, 48 k-points, bands at 1 k-point): 26 s on 16 vCPUs (AMD EPYC).", "r²SCAN single point with independent-particle optics, 2 runs (12 atoms, 80 k-points): 22 s (1 k-point for the optics, 57 empty bands) and 7.8 min (82 empty bands, k·p interpolation between the k-points) on 4 vCPUs (AMD EPYC).", "Together these used 40 vCPU-minutes."]}}